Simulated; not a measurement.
{"step": "SiH3N(CH3)2* → SiH2N(CH3)2* + H*", "covered_by": "Si*, 3 in the cell, or 2.6 a nm²", "face": "NiSi(111)", "about": "Part of a network of reactions for the thermal atomic layer deposition of NiSi on itself. The slab was cut from the crystal at rev-vdW-DF2's lattice (a = 5.156, b = 3.364, c = 5.600 Å), and is 8.2 Å thick, with its lowest 57% of atoms held and Ni and Si outermost. In rev-vdW-DF2 it had the lowest surface energy, by only 1 to 3%, of 39 endings of 9 low-index faces that aren't polar, each in its smallest cell, at chemical potentials midway between those of the film's equilibria with its two neighbouring solids. In rev-vdW-DF2's tests of this slab with Cl, CO and an adatom, a finer k-mesh than the energies' moved an energy of adsorption by up to 0.01 eV (0.8%), a wider cell (where the site was the same) by 0.009 eV (0.7%), and more held layers by 0.03 eV (2.3%), where the percentages are of those energies' mean size.", "method": "Plane-wave PAW DFT in our DFT code. rev-vdW-DF2 made the structures and vibrations, from starts that learned potentials proposed, and r²SCAN+rVV10, optB88-vdW and RPBE are single points on those structures. optB88-vdW is close kin to rev-vdW-DF2, so their agreement shows little. RPBE has no dispersion, so it binds large fragments too weakly, to the slab and to each other. A star marks what is adsorbed. Energies are electronic, with no zero-point energy unless they say so. PET-MAD ran with D3 dispersion. The slab is Ni42Si48, with its lowest 51 atoms held, in a cell of 1.16 nm² by 27.5 Å, with a dipole correction. Its k-mesh is 2×2 shifted for structures and 3×3 shifted for energies, which are extrapolated from a Gaussian smearing of 0.2 eV. Each energy had a search for lower electronic states. rev-vdW-DF2's also tested for a magnet, and the other methods have spin only where it found one. In a bond or a structure the slab's atoms are marked (s) and the layer's (l), and z is from the slab's highest atom under the layer alone. Atoms count as bonded within 1.22 times the sum of their covalent radii plus 0.1 Å, and hollows of different stacking aren't told apart. Wavenumbers are with the slab held still, so by the reduced mass the stretch of a bond to one of its atoms is too low, by up to about half where that atom is much the lighter. The layer is held still too, so the stretch of a heavy atom's bond to one of its light atoms can be several times too low. The layer serves as the surface. Its atoms stay near their places in the lowest arrangement found in which all touch the slab, and none of the slab's moves by over about 1.8 Å. Each energy is taken against that layer alone. Whatever the equation names is added to the whole layer. Whether such a layer would form, or last at a process's temperature, isn't tested here. Each reactant and product is at its lowest found, in a cell of its own with the whole layer. But SiH3N(CH3)2* was sought by landing the free molecule, so a lower form may lie behind a barrier. A path may pass through such a form, and the values still count from the given one.", "the_layer_alone_in_rev-vdW-DF2": {"copies_by_their_bonds": {"Si to 2 Ni and 3 Si": 3}}, "search": "The learned potential PET-MAD began 18 scans and 40 guesses with the bonds half made, and refined the lowest. DFT tried 2 of its lowest paths, and a lower one may exist. Moves between sites are taken to be faster than the step.", "known_errors": ["Against 15 barriers of small molecules on Ru, Rh, Ir and NiAl, derived from measurements (three are those of functionals that match molecular beams, one of them RPBE), the mean absolute error was 0.41 eV (46% of the mean size) in rev-vdW-DF2, 0.50 (55%) in r²SCAN+rVV10, 0.35 (39%) in optB88-vdW and 0.16 (18%) in RPBE. On average rev-vdW-DF2 put the 7 from the gas 0.56 eV (77%) too low, the 5 splittings on the surface 0.29 eV (31%) too low and the 3 recombinations 0.28 eV (22%) too high. In rev-vdW-DF2, 29 differences between them of over 0.2 eV (0.87 on average) were 58% off, and 86% had the right sign. So rev-vdW-DF2 missed our pass mark (0.2 eV and 25%, with differences under 50% off and 85% right in sign). RPBE met it. Trends between faces are barely tested. No measured case had a halogen, a precursor or a large ligand, or was on Mo or a silicide.", "That check is of clean faces. Among spectators only two values were checked, water's binding among O on Ru and CO's barrier to burning among O on Rh (with 0.44 of a layer, against the measured 0.5), and the mean absolute error was 0.18 eV (20% of the mean size) in rev-vdW-DF2, 0.33 (37%) in r²SCAN+rVV10, 0.18 (21%) in optB88-vdW and 0.27 (30%) in RPBE. These are too few for a pass.", "A lower arrangement may exist. A fragment that is no step's reactant has seldom had such a start.", "Of 161 random states and tops on covered faces, a search twice as long from another seed found one lower by over 0.1 eV for 29 (18%), by 1.12 eV at most, and only a higher one for 25. It found one for 1 of the 2 that had none.", "In 14 random cases with no spin in the narrower cells, VASP's r²SCAN+rVV10 gave the saddles' heights over their two ends within 0.008 eV of this program's on average (1.0% of their mean size), and 0.04 eV at worst."], "outcome": "The top is a saddle that was converged on DFT's forces, with a negative curvature along its mode. DFT relaxations from its two sides gave the structures before and after it. Those could stop at 0.05 eV/Å, so either may be a shelf and no true minimum. The saddle's mode hardly changes the reacting Si–H distance, so it's mainly another motion, such as a turn, a slide or an approach to the slab.", "top_above_the_reactants_eV": {"covered": {"rev-vdW-DF2": 0.4, "r²SCAN+rVV10": 0.38, "optB88-vdW": 0.49, "RPBE": 0.53, "range": "0.15 eV, 33% of their mean size (0.11 eV without RPBE)"}, "clean": {"rev-vdW-DF2": 0.08, "r²SCAN+rVV10": 0.06, "optB88-vdW": 0.13, "RPBE": 0.12}}, "top_above_the_free_molecule_eV": {"covered": {"rev-vdW-DF2": -0.5, "r²SCAN+rVV10": -0.63, "optB88-vdW": -0.45, "RPBE": 0.63, "range": "1.26 eV, 228% of their mean size (0.18 eV without RPBE)", "signs": "differ, but only by RPBE's"}, "clean": {"rev-vdW-DF2": -1.13, "r²SCAN+rVV10": -1.33, "optB88-vdW": -1.11, "RPBE": 0.03}}, "rise_of_the_top_from_the_clean_face_eV": {"rev-vdW-DF2": 0.63, "r²SCAN+rVV10": 0.7, "optB88-vdW": 0.66, "RPBE": 0.6, "range": "0.10 eV, 15% of their mean size (0.07 eV without RPBE)", "signs": "agree"}, "rates": {"about": "By transition-state theory, at kT/h over the highest in free energy of the top and the two sides, with no tunnelling, diffusion or count of equivalent paths. Where two fragments meet, a constant is per site, and is to be multiplied by both coverages. The adsorbate's atoms vibrate harmonically on a rigid slab, with imaginary modes and those under 50 cm⁻¹ raised to that, which understates the entropy of what is loosely bound. They leave out the layer's own vibrations and the entropy of its arrangements. The products apart have no energy here, so no rise to them is counted.", "°C": [200, 300, 400], "forward": {"rev-vdW-DF2_zero_point_change_to_the_top_eV": -0.04, "rev-vdW-DF2_prefactor_over_the_top_at_300_°C_per_s": "2.1e+12", "log10_rate_constant_per_s": {"rev-vdW-DF2": [8.4, 9.1, 9.6], "r²SCAN+rVV10": [8.6, 9.3, 9.8], "optB88-vdW": [7.5, 8.4, 9.0], "RPBE": [7.1, 8.0, 8.7], "range": [1.5, 1.3, 1.1], "range_without_RPBE": [1.1, 0.9, 0.8]}}, "from_the_gas": {"about": "Of an ideal gas that is trapped at every collision, and then either leaves or takes this step, on 15 sites a nm².", "collisions_per_site_and_s_at_10_Pa": [9300.0, 8500.0, 7800.0], "log10_chance_per_collision": {"rev-vdW-DF2": [-0.9, -1.6, -2.1], "r²SCAN+rVV10": [-0.1, -0.6, -1.1], "optB88-vdW": [-1.3, -2.0, -2.4], "RPBE": [-12.9, -11.5, -10.5], "range": [12.8, 10.9, 9.4], "range_without_RPBE": [1.2, 1.4, 1.3]}}}, "in_rev-vdW-DF2": {"apart": {"SiH3N(CH3)2*": "N to 1 Si", "H*": "H to 1 Si"}, "along_the_path": {"before": {"eV_against_the_top_on_the_structures_mesh": -0.34, "parting_Si10–H13_Å": 1.48, "bonded": "N to 1 Si"}, "top": {"eV_against_the_top_on_the_structures_mesh": 0.0, "parting_Si10–H13_Å": 1.63, "bonded": "N to 1 Si; Si to 1 Ni and 1 Si; H to 1 Ni"}, "after": {"eV_against_the_top_on_the_structures_mesh": -0.4, "parting_Si10–H13_Å": 2.66, "bonded": "N to 1 Si; Si to 1 Ni and 1 Si; H to 2 Ni"}}, "at_the_top": {"bonds_to_the_slab_Å": {"N5–Si(l)": [1.98], "Si10–Ni(s)": [2.44], "Si10–Si(l)": [2.87], "H13–Ni(s)": [1.57]}, "own_bonds_Å": {"C1–N5": 1.49, "N5–C6": 1.49, "N5–Si10": 1.85, "Si10–H11": 1.49, "Si10–H12": 1.5, "Si10–H13": 1.63}, "bader_charge_e": -0.08, "bader_charges_e": {"C1": 0.27, "N5": -1.52, "C6": 0.27, "Si10": 2.48}, "work_function_eV": {"the_layer_alone": 4.85, "with_it": 3.66}, "wavenumbers_cm-1": "166i 70 90 113 146 200 214 241 266 292 334 430 503 568 683 788 868 903 999 1076 1096 1149 1205 1267 1386 1412 1421 1429 1441 1447 1563 2103 2189 2926 2935 3007 3009 3010 3035", "structure_Å": "C1 0.00 0.00 2.66; H2 1.06 0.25 2.48; H3 -0.63 0.65 2.03; H4 -0.25 0.17 3.71; N5 -0.23 -1.43 2.31; C6 0.55 -2.31 3.22; H7 0.18 -2.19 4.25; H8 1.61 -2.03 3.17; H9 0.45 -3.36 2.91; Si10 -2.03 -1.89 2.30; H11 -2.09 -3.34 2.61; H12 -2.52 -1.11 3.49; H13 -3.17 -1.29 1.29; Si(l) 0.12 -1.86 0.41; Ni(s) -2.46 -1.57 -0.08"}}, "notes": ["SiH3N(CH3)2* is taken as it lands from the gas, with no full bond from its Si to the slab. A form with one may be much lower, and may be the one in which it lands on another face.", "On the clean face, the saddle's mode hardly changes the reacting Si–H distance, so it's mainly another motion, such as a turn, a slide or an approach to the slab.", "The two faces' tops are bound in unlike ways, so their difference includes a change of path.", "In RPBE the reactant lies above the free molecule at this structure, so barriers and rates from that state mean little there."], "doubts": ["Some of these results are doubtful; see the notes after them."], "notes_on_the_results": {"doubts": ["In rev-vdW-DF2 1 of 5 starts of SiH3N(CH3)2* on the clean face didn't stay as they were. The lowest of those became SiH2N(CH3)2* + H*, 0.48 eV below the given state, which may be short-lived.", "On PET-MAD 13 of 112 starts of SiH3N(CH3)2* on the clean face broke up, so it may split as it lands. Its state is only the lowest that stayed whole."]}, "run_times": ["a search for a fragment's layers with the learned potential PET-MAD (111 atoms): 1,681 s on 16 vCPUs (AMD EPYC).", "anneals by molecular dynamics, and relaxations with a learned potential, and not DFT (93 atoms): 109 s on one shared H100.", "relaxations with a learned potential, and not DFT (93 atoms): 1 s on one shared H100.", "rev-vdW-DF2 relaxation of a slab in our DFT code, 3 runs (93 atoms): 56 to 209 s each on 16 vCPUs (AMD EPYC, Intel Xeon).", "rev-vdW-DF2 single point on a slab in our DFT code, with a search for lower electronic states, 4 runs (93 to 106 atoms): 30 to 559 s each on 16 vCPUs (AMD EPYC).", "a search for a fragment's poses with the learned potential PET-MAD (106 atoms): 709 s on 16 vCPUs (AMD EPYC).", "a search for a step's saddles with the learned potential PET-MAD (106 atoms): 2,677 s on 16 vCPUs (Intel Xeon).", "rev-vdW-DF2 search for a saddle and its ends in our DFT code, with the learned potential PET-MAD choosing the steps (106 atoms): 6,156 s on 16 vCPUs (Intel Xeon).", "r²SCAN+rVV10 single point on a slab in our DFT code, with a search for lower electronic states, 2 runs (93 to 106 atoms): 347 to 434 s each on 16 vCPUs (Intel Xeon).", "optB88-vdW single point on a slab in our DFT code, with a search for lower electronic states, 2 runs (93 to 106 atoms): 59 to 384 s each on 16 vCPUs (AMD EPYC, Intel Xeon).", "RPBE single point on a slab in our DFT code, with a search for lower electronic states, 2 runs (93 to 106 atoms): 44 to 189 s each on 16 vCPUs (AMD EPYC, Intel Xeon).", "rev-vdW-DF2 force constants of an adsorbate by finite differences in our DFT code, 3 runs (106 atoms): 356 to 1,525 s each on 16 vCPUs (AMD EPYC, Intel Xeon)."]}